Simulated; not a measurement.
{"series": "RuAl(110) | about 7.5 C atoms per nm² | another conductor", "what_changes": "that conductor, and with it the match of the lattices", "about": "These values are gathered from the members' own records, and the series may have further members that aren't given here. A pair of members is compared in the methods that have both. The methods disagree on it if two put it in opposite orders, each by more than any stated margin, and it's otherwise too close to tell if one is within that margin. Signs are counted likewise. A percentage is null where the mean size is within the margin. Agreement between methods doesn't show that they're right.", "quantities": [{"quantity": "the specific resistance at 300 K, in fΩ m²", "methods_and_checks": ["Landauer transmission at zero bias between perfect leads, by plane-wave DFT, with every method on one structure. The value is 1/G − (1/G₁ + 1/G₂)/2, where G₁ and G₂ are the ballistic conductances of the two leads alone. A join with foreign atoms is in the lowest form that was found with the conductors' faces free to rearrange, and not as a process would leave it. Leads of one conductor are aligned or twinned, so their clean join has no ordinary grain boundary and little or no resistance, whereas two conductors' has its own. Its values can differ twofold between nearly tied forms, or between repeats. This method missed its lab check. On sharp joins of 27 pairs of elemental metals, the main method differed from the resistances measured in cold, mostly sputtered multilayers by a factor of 1.8 on average, with 16 too high, and several off by over threefold. A magnet counted by a quarter of the sum of its two spins' resistances. Without the 4 pairs that mix most in those samples the mean factor was 1.6. Where two pairs' measurements differ by over 75%, it ordered them rightly 83% of the time. Through a layer of h-BN it was many orders of magnitude under the one measurement, whose transferred sheet may not have been in clean contact. We found no usable measurement for a conducting liner, a residue or a compound's join."], "members": [{"member": "Ru(0001)", "note": "It has 7.2 per nm². 15:8 cells of Ru:RuAl, with their closest rows 0° apart and strains of up to 2.0%. From the bottom up, the repeat's layers of atoms around the C are 15 Ru / 15 Ru / 2 C / 15 Ru / 5 C / 8 Al + 8 Ru / 8 Al + 8 Ru, with 2.1, 1.3, 0.9, 1.1, 1.3 and 2.2 Å between their mean heights. The plane there that the fewest bonds between the leads' atoms cross has 44% as many as in the lower crystal, counting a bond as fading from 2.72 to 3.04 Å. Other forms, in r²SCAN: 1.95 (0.03 J/m² higher) and 2.09 (0.03 J/m² higher).", "r²SCAN": 1.72, "PBEsol": 1.64, "LAK": 1.82}, {"member": "RuAl(110)", "note": "It has 7.9 per nm². From the bottom up, the repeat's layers of atoms around the C are 5 Al + 5 Ru / 5 Al + 5 Ru / 2 C / 4 Al + 4 Ru + 1 C / 2 C / 5 Al + 5 Ru / 5 Al + 5 Ru, with 2.1, 1.4, 0.7, 0.7, 1.5 and 2.1 Å between their mean heights. Those foreign atoms have 3 bonds to each other. The plane there that the fewest bonds between the leads' atoms cross has 82% as many as in the lower crystal, counting a bond as fading from 2.66 to 2.97 Å. Other forms, in r²SCAN: 1.59 (0.05 J/m² higher) and 1.59 (0.06 J/m² higher).", "r²SCAN": 1.71, "PBEsol": 1.63, "LAK": 1.78}], "agreement": {"margin": 0.02, "all methods": {"on_each_member's_sign": {"agree": 2, "disagree": 0}, "on_each_pair's_order": {"agree": 0, "disagree": 0, "too_close_to_tell": 1}}, "PBEsol against r²SCAN": {"on_each_member's_sign": {"agree": 2, "disagree": 0}, "on_each_pair's_order": {"agree": 0, "disagree": 0, "too_close_to_tell": 1}, "mean_difference": -0.08, "mean_absolute_difference_as_percent_of_the_mean_size": 4.7, "mean_absolute_difference_in_changes_between_members_as_percent_of_their_mean_size": null}, "LAK against r²SCAN": {"on_each_member's_sign": {"agree": 2, "disagree": 0}, "on_each_pair's_order": {"agree": 0, "disagree": 0, "too_close_to_tell": 1}, "mean_difference": 0.085, "mean_absolute_difference_as_percent_of_the_mean_size": 5.0, "mean_absolute_difference_in_changes_between_members_as_percent_of_their_mean_size": null}}}, {"quantity": "the least work of separation that was found, with the foreign atoms free to take either face, in J/m²", "methods_and_checks": ["Plane-wave DFT, at 0 K, with the other methods as single points. A join with foreign atoms is in the lowest form that was found with the conductors' faces free to rearrange, and not as a process would leave it. Leads of one conductor are aligned or twinned, so their clean join has no ordinary grain boundary and little or no resistance, whereas two conductors' has its own. Its values can differ twofold between nearly tied forms, or between repeats. The work of separation is the least that was found for a cut at the join, with the foreign atoms free to take any place on either face, so a fast crack may need more. The leads' atoms only relax after each such move, though that can rebuild a face. None comes from or goes to the bulk on parting, so the faces keep any vacancies of the join. Works of adhesion missed our lab check, on 12 similar pairs, nearly all with Cu. Clean cells at 0 K differed from the measurements, most of which were made hot, by 99% of their size on average (10 too high)."], "members": [{"member": "Ru(0001)", "note": "It has 7.2 per nm². 15:8 cells of Ru:RuAl, with their closest rows 0° apart and strains of up to 2.0%. From the bottom up, the repeat's layers of atoms around the C are 15 Ru / 15 Ru / 2 C / 15 Ru / 5 C / 8 Al + 8 Ru / 8 Al + 8 Ru, with 2.1, 1.3, 0.9, 1.1, 1.3 and 2.2 Å between their mean heights. The plane there that the fewest bonds between the leads' atoms cross has 44% as many as in the lower crystal, counting a bond as fading from 2.72 to 3.04 Å.", "r²SCAN": 3.8, "PBEsol": 4.21, "RPBE": 3.14}, {"member": "RuAl(110)", "note": "It has 7.9 per nm². From the bottom up, the repeat's layers of atoms around the C are 5 Al + 5 Ru / 5 Al + 5 Ru / 2 C / 4 Al + 4 Ru + 1 C / 2 C / 5 Al + 5 Ru / 5 Al + 5 Ru, with 2.1, 1.4, 0.7, 0.7, 1.5 and 2.1 Å between their mean heights. Those foreign atoms have 3 bonds to each other. The plane there that the fewest bonds between the leads' atoms cross has 82% as many as in the lower crystal, counting a bond as fading from 2.66 to 2.97 Å.", "r²SCAN": 4.15, "PBEsol": 4.43, "RPBE": 3.43}], "agreement": {"margin": 0.05, "all methods": {"on_each_member's_sign": {"agree": 2, "disagree": 0}, "on_each_pair's_order": {"agree": 1, "disagree": 0}}, "PBEsol against r²SCAN": {"on_each_member's_sign": {"agree": 2, "disagree": 0}, "on_each_pair's_order": {"agree": 1, "disagree": 0}, "mean_difference": 0.345, "mean_absolute_difference_as_percent_of_the_mean_size": 8.7, "mean_absolute_difference_in_changes_between_members_as_percent_of_their_mean_size": 37.1}, "RPBE against r²SCAN": {"on_each_member's_sign": {"agree": 2, "disagree": 0}, "on_each_pair's_order": {"agree": 1, "disagree": 0}, "mean_difference": -0.69, "mean_absolute_difference_as_percent_of_the_mean_size": 17.4, "mean_absolute_difference_in_changes_between_members_as_percent_of_their_mean_size": 17.1}}}]}